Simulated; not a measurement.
{"title": "The resistivity that dilute Cl adds to Nb", "method": "Plane-wave PAW DFT in our DFT code, at 570 eV with a Fermi–Dirac smearing of 0.1 eV. In a small cell of 64 sites, r²SCAN relaxed each defect from one or more shaken starts with no symmetry, and the lowest end was searched for lower electronic and magnetic states in each functional but LAK, which is run without spin, and only where r²SCAN finds no moment. A moment that gains under 0.01 eV is dropped. That form, and up to two within 0.2 eV of it, were then relaxed with their symmetry held in a large cell of 216 sites at the crystal's own lattice, which chose between them. The resistivity is that of a lone defect in the infinite metal, to all orders in the large cell's self-consistent potential (on 3×3×3 k-points), and is averaged over its equivalent sites and orientations. One at.% is one defect for each 100 of the crystal's atoms. PBEsol, RPBE and LAK take the same structure, scaled to their own volume of the crystal. It's the cold, dilute limit, with no phonons, clusters or Kondo effect, and with no spin–orbit coupling unless that is named.", "our tests": "In our r²SCAN tests on about ten symmetric defects in six good metals, a denser mesh or a smearing of 0.04 eV changed the resistivity by at most 2%, and a cell of half the size by at most 4% (or 5% for one very weak scatterer). On 28 impurities' places, about twice as many fresh starts of the same kinds found nothing lower by more than about 0.01 eV, but other kinds of start often did. The functionals' spread is no bound on the error. Every guest between the sites also had a separate search, which began with it in a host atom's place. That found a lower form for about one in twelve, all in compounds, and their records give that form or tell of it. About half of all the guests between the sites also had a wider search in VASP, which led to a form lower than ours for about 4% of them, so some of the rest probably have one too. Where H, B, C, N, O, F, P, S, Cl or Ar stands for a host atom, it was also searched from farther off that site. That found a lower form or pair at about one site in five, as their records say. Other guests had that search only in a few roomy hosts. About 600 of the searched sites also had a wider search in VASP, which led to a still lower form or pair at about 4% of them, so some of the rest probably have one too.", "lab check": "This method passed its lab check on elemental metals. The main method differed from the measured residual resistivities of 67 solutes and vacancies, in 12 elemental metals, by 30% on average, where our limit for passing is 35%. The 6 vacancies were off by a factor of 1.6 on average (5 too high), and the 12 solutes in cobalt by a factor of 1.6 on average (11 too low). The worst was a magnetic solute, too low by a factor of 4.9 in r²SCAN, but within a quarter in three other functionals. The main method differed from 6 less certain values, among them Ru's only two, by a factor of 2.3 on average. We found no measurement for Rh, Ir or a compound.", "host": {"formula": "Nb", "structure": "bcc", "space group": "Im-3m (229)", "a, b and c in r²SCAN, Å": [3.304, 3.304, 3.304]}, "defects": [{"defect": "Cl between the sites", "the added resistivity in the dilute limit, in µΩ·cm per at.%, as a mean over directions": {"r²SCAN": 7.5, "PBEsol": 7.02, "RPBE": 7.37, "LAK": 8.33}, "the methods' range, as % of their mean": 17, "that resistivity from the small cell, in r²SCAN": {"relaxed": 7.35}, "the relaxed defect, in r²SCAN": {"nearest atoms' distances from it, Å (and those of their sites in the perfect crystal)": ["2 Nb at 2.27 (1.65)", "4 Nb at 2.41 (2.34)"], "largest move of a host atom, Å": 0.61, "swelling of the crystal at a fixed number of sites, Å³, from the stress": 19.8, "Bader charge, e": -1.25}, "search": {"starts": 4, "of which ended in this form": 4}}, {"defect": "Cl bound to a vacancy on the Nb site", "the added resistivity in the dilute limit, in µΩ·cm per at.%, as a mean over directions": {"r²SCAN": 6.03, "PBEsol": 5.76, "RPBE": 6.01, "LAK": 6.58}, "the methods' range, as % of their mean": 13, "that resistivity from the small cell, in r²SCAN": {"relaxed": 5.92, "with the host's atoms left on their sites": 5.49}, "the relaxed defect, in r²SCAN": {"nearest atoms' distances from it, Å (and those of their sites in the perfect crystal)": ["4 Nb at 2.53 (2.47)", "1 Nb at 2.58 (2.46)"], "largest move of a host atom, Å": 0.12, "distance from the site's middle, Å": 0.84, "swelling of the crystal at a fixed number of sites, Å³, from the stress": 1.4, "Bader charge, e": -0.96}, "search": {"starts": 2, "of which ended in this form": 2}}], "where it sits": {"about": "Each place's energy over the lowest one's, in eV, with any host atom that it replaces returned to the crystal. Vibrations are left out, and this doesn't say how much dissolves.", "between the sites": {"r²SCAN": 0.0, "PBEsol": 0.0, "RPBE": 0.0}, "bound to a vacancy on the Nb site": {"r²SCAN": 0.36, "PBEsol": 0.17, "RPBE": 0.1}}, "series": ["The resistivity of Cl between the sites in conductors for wiring", "The resistivity of foreign atoms between the sites of Nb", "The resistivity of Cl in place of an atom in conductors for wiring", "The resistivity of foreign atoms on the Nb site of Nb"], "structures, in r²SCAN": {"crystal": {"primitive vectors, Å": [[-1.6522, 1.6522, 1.6522], [1.6522, -1.6522, 1.6522], [1.6522, 1.6522, -1.6522]], "atoms, Å": ["Nb 0 0 0"], "supercell, in primitive vectors": [[6, 0, 0], [0, 6, 0], [0, 0, 6]]}, "Cl between the sites": {"place in the crystal, Å": [1.652, 0.0, 0.0], "nearest atoms, from there": ["Cl 0 0 0", "Nb -2.266 0 0", "Nb 2.266 0 0", "Nb 0 1.707 -1.707", "Nb 0 -1.707 1.707", "Nb 0 1.707 1.707", "Nb 0 -1.707 -1.707", "Nb -1.683 3.323 0", "Nb -1.683 0 3.323", "Nb 1.683 3.323 0", "Nb 1.683 0 3.323", "Nb 1.683 0 -3.323", "Nb -1.683 -3.323 0", "Nb 1.683 -3.323 0", "Nb -1.683 0 -3.323", "Nb -3.427 -1.717 1.717", "Nb 3.427 1.717 -1.717", "Nb 3.427 -1.717 1.717", "Nb -3.427 1.717 -1.717", "Nb -3.427 1.717 1.717", "Nb 3.427 1.717 1.717", "Nb 3.427 -1.717 -1.717", "Nb -3.427 -1.717 -1.717"]}, "Cl bound to a vacancy on the Nb site": {"place in the crystal, Å": [0.0, 0.0, 0.0], "nearest atoms, from there": ["Cl 0 0.844 0", "Nb -1.634 -1.668 1.634", "Nb 1.634 -1.668 1.634", "Nb 1.634 -1.668 -1.634", "Nb -1.634 -1.668 -1.634", "Nb 1.691 1.668 -1.691", "Nb -1.691 1.668 -1.691", "Nb -1.691 1.668 1.691", "Nb 1.691 1.668 1.691", "Nb 3.362 -0.013 0", "Nb -3.362 -0.013 0", "Nb 0 -0.013 3.362", "Nb 0 -0.013 -3.362", "Nb 0 -3.376 0", "Nb 0 3.425 0", "Nb 0 -3.298 3.287", "Nb 0 -3.298 -3.287", "Nb 3.287 -3.298 0", "Nb -3.287 -3.298 0", "Nb -3.296 -0.002 3.296", "Nb 3.296 -0.002 3.296", "Nb 3.296 -0.002 -3.296", "Nb -3.296 -0.002 -3.296", "Nb 0 3.306 -3.313", "Nb 3.313 3.306 0", "Nb -3.313 3.306 0", "Nb 0 3.306 3.313"]}}, "run_times": ["r²SCAN relaxation of the perfect crystal in our DFT code (1 atoms): 4 s on 8 vCPUs (AMD EPYC).", "r²SCAN relaxations from several starts, without symmetry, in our DFT code, 2 runs (64 to 65 atoms): 687 to 1,844 s each on 16 vCPUs (AMD EPYC, Intel Xeon 6975P-C).", "r²SCAN search for lower electronic states in our DFT code, 2 runs (64 to 65 atoms): 1,020 to 3,673 s each on 16 vCPUs (Intel Xeon).", "PBEsol stresses of the perfect crystal, for its volume, in our DFT code (1 atoms): 7 s on 8 vCPUs (AMD EPYC).", "PBEsol search for lower electronic states in our DFT code, 2 runs (64 to 65 atoms): 168 to 715 s each on 16 vCPUs (AMD EPYC 9R45, Intel Xeon 6975P-C).", "RPBE stresses of the perfect crystal, for its volume, in our DFT code (1 atoms): 7 s on 8 vCPUs (AMD EPYC).", "RPBE search for lower electronic states in our DFT code, 2 runs (64 to 65 atoms): 441 to 833 s each on 16 vCPUs (AMD EPYC 9755, Intel Xeon).", "r²SCAN relaxation in our DFT code, 2 runs (216 to 217 atoms): 247 to 942 s each on 16 vCPUs (AMD EPYC, AMD EPYC 9755).", "r²SCAN residual resistivity in our DFT code, 5 runs (64 to 217 atoms): 99 to 1,287 s each on 16 vCPUs (AMD EPYC, Intel Xeon, Intel Xeon 6975P-C).", "PBEsol residual resistivity in our DFT code (217 atoms): 867 s on 16 vCPUs (Intel Xeon 6975P-C).", "RPBE residual resistivity in our DFT code (217 atoms): 851 s on 16 vCPUs (Intel Xeon 6975P-C).", "LAK stresses of the perfect crystal, for its volume, in our DFT code (1 atoms): 10 s on 8 vCPUs (AMD EPYC).", "LAK residual resistivity in our DFT code, 2 runs (216 to 217 atoms): 1,009 to 1,730 s each on 16 vCPUs (Intel Xeon, Intel Xeon 6975P-C).", "r²SCAN single point on the perfect supercell in our DFT code, 2 runs (64 to 216 atoms): 40 to 46 s each on 16 vCPUs (AMD EPYC, Intel Xeon).", "PBEsol single point on the perfect supercell in our DFT code (216 atoms): 44 s on 16 vCPUs (AMD EPYC).", "RPBE single point on the perfect supercell in our DFT code (216 atoms): 43 s on 16 vCPUs (AMD EPYC).", "r²SCAN stresses of the perfect crystal, for its volume, in our DFT code (1 atoms): 8 s on 8 vCPUs (AMD EPYC).", "PBEsol residual resistivity in our DFT code, in which at least one calculation stopped for want of memory: 432 s on 16 vCPUs (AMD EPYC 9R45).", "PBEsol residual resistivity in our DFT code (216 atoms): 26 s on one H100.", "RPBE residual resistivity in our DFT code, in which at least one calculation stopped for want of memory: 552 s on 16 vCPUs (Intel Xeon 6975P-C).", "RPBE residual resistivity in our DFT code (216 atoms): 30 s on one H100."]}